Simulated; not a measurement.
{"material": "amorphous SiO₂/largely crystalline HfO₂ with an oxide layer of 75% Ti and 25% Sn", "family": "dipole layers between amorphous silica and largely crystalline hafnia", "design": {"dopant": "Sn", "codopant": "Ti", "share": 75}, "added_cations_1e14_per_cm2": {"Sn": 1.81, "Ti": 5.44}, "method": "Learned potentials made this structure. NEP89 quenched the two films, and PET-MAD relaxed them, and then, with every mass set to 25 u, melted the middle of the stack at 5000 K, held it at 3200 K for 4.5 ps, cooled it to 1400 K in 9 ps and then to 100 K, and relaxed it. r²SCAN at 500 eV (PAW, Γ point, dipole correction) then relaxed it for up to 12 steps, towards 0.12 eV/Å. Atoms tagged 0 stayed where the potentials put them, and those tagged 2 moved as one body. The undoped stacks' and crystalline oxides' values were calculated beforehand in the DFT code, with the same PAW files. A threshold shift is the vacuum step of a blank, which is the same stack with a layer of HfO₂, less this stack's.", "check_against_measurements": "This method missed its check: for six elements, differences between mean shifts were 0.32 V off, where 0.25 was allowed and predicting no change gives 0.44. That supports a large change's direction, and not its size. The other quantities are unchecked. No measured shift was compared for Sn. Measured with Ti alone, in other stacks: about +0.25 V for 1 nm of its oxide (Maeng et al., Applied Physics Letters 96, 082905, 2010).", "limits": "There is no silicon channel, gate metal or fixed charge, and the layer was put at the interface by hand. The potentials have no explicit long-range electrostatics. PET-MAD's energies favour large dipoles more than r²SCAN's do, so it probably exaggerates differences between layers. The slab's free faces can set its gap. The melt's height is fixed by an assumed volume for each oxide, which the added thickness mostly repeats.", "note": "This is one small glass. Its step scatters from glass to glass by 0.6 to 1.2 V, depending on the layer, so only the mean of many is a prediction. A state's shares are as the DFT code divides it among the atoms, and another division would give other shares.", "zero_of_the_shifts": "The blank only adds HfO₂ to HfO₂, which should shift nothing, yet its vacuum step lies 0.26 ± 0.05 V from that of the stack with no layer, for an unknown cause. So the zero of these shifts is unsure by about that much, and those from the blank were mostly more negative than the measured ones. This layer's mean shift is negative from the blank and positive from the stack with no layer, so the calculation doesn't show which way it moves a threshold.", "threshold_shift_of_all_cells_V": {"mean": -0.15, "standard_error": 0.065, "cells": 123, "mean_from_the_stack_with_no_layer": 0.126}, "r2SCAN": {"vacuum_step_hafnia_less_silica_eV": -1.552, "slab_gap_eV": 3.177, "highest_filled_state_shares": {"Si": 0.0, "O": 0.95, "Hf": 0.05, "Sn": 0.0, "Ti": 0.0}, "lowest_empty_state_shares": {"Si": 0.0, "O": 0.21, "Hf": 0.03, "Sn": 0.0, "Ti": 0.75}, "threshold_shift_V": 0.043, "largest_force_left_eV_per_angstrom": 0.108, "dopants": {"Sn": {"effective_coordination_number": 4.43, "oxygen_bond_angstrom": 1.973, "share_of_its_oxygens_on_Si": 0.44, "share_of_its_oxygens_on_Hf": 0.56}, "Ti": {"effective_coordination_number": 4.33, "oxygen_bond_angstrom": 1.871, "share_of_its_oxygens_on_Si": 0.22, "share_of_its_oxygens_on_Hf": 0.78}}, "Si_O_Si_bridges": 40, "oxygens_on_one_Si": 16, "O_O_bonds": 0}, "structure_from_the_learned_potentials": {"cell_angstrom": [10.5, 10.5, 29.0], "elements": "Si O O O O O O Si O Si O O Si O Si Si O O O O O O O Si O Si Si Si O Si O O Si O Si O O O Si Si O O O O O O Si Si O O O O O O Si Si O O O O O Si Si O O O O Si O Si O Si O Hf Hf O Hf Hf Hf O O Hf Hf O O Hf Hf O Hf O O O O O O O Hf O Hf Hf O O O Hf O O O O O O Hf O O Hf O O O Hf O O O Hf O O O Hf O Hf O O O O O O O Hf Hf O Hf Hf O O O O Sn O Ti O O O Ti Ti Ti O O O O O Sn O O O Ti Ti O O O O", "tags": "000101010101000101100110101010011100000101101001111000110010110010111110122221212221221211212122211112212211221111111222222112211121212112212111111111111111111111111111", "positions_angstrom": [[4.192, 7.309, 6.282], [10.113, 2.678, 6.958], [5.676, 0.878, 5.16], [4.0, 5.218, 12.42], [7.445, 2.252, 6.665], [7.188, 0.111, 10.797], [2.158, 2.069, 6.436], [6.236, 9.308, 11.205], [2.629, 6.923, 6.054], [0.147, 2.808, 11.994], [1.363, 6.406, 8.382], [2.274, 6.011, 10.736], [7.486, 5.762, 8.616], [6.693, 7.176, 8.503], [5.198, 10.013, 5.979], [8.486, 0.271, 9.797], [8.448, 8.192, 6.415], [7.72, 5.247, 10.134], [0.407, 5.099, 15.443], [10.499, 6.681, 6.015], [5.989, 3.708, 5.292], [3.479, 3.554, 10.372], [0.889, 8.285, 10.06], [3.377, 1.341, 7.232], [9.93, 0.068, 10.507], [1.363, 6.176, 6.755], [2.76, 1.63, 15.245], [5.959, 2.256, 6.042], [5.2, 9.712, 12.418], [1.162, 3.162, 7.118], [6.44, 9.789, 7.0], [7.906, 8.425, 16.908], [1.064, 6.682, 9.912], [9.926, 1.752, 13.047], [8.837, 1.728, 7.262], [5.156, 6.067, 5.922], [8.263, 9.516, 8.818], [6.666, 4.734, 7.662], [5.213, 7.354, 9.12], [3.898, 6.041, 16.754], [4.788, 8.552, 5.376], [5.659, 4.23, 14.119], [4.736, 6.0, 9.936], [4.737, 2.256, 7.142], [6.599, 1.833, 13.77], [1.644, 3.34, 8.674], [6.424, 5.077, 6.068], [5.46, 2.68, 14.564], [3.925, 2.168, 14.243], [5.53, 6.897, 13.814], [9.42, 3.515, 11.155], [8.926, 6.031, 7.933], [8.643, 1.626, 8.87], [3.774, 10.405, 6.648], [4.71, 5.504, 13.845], [9.051, 5.102, 11.057], [4.245, 7.67, 7.879], [7.83, 5.786, 5.567], [5.298, 8.703, 10.022], [1.404, 4.589, 6.431], [7.096, 8.971, 14.448], [0.25, 9.314, 11.139], [8.938, 6.659, 6.422], [8.978, 0.225, 6.65], [1.612, 2.71, 15.495], [2.813, 1.052, 8.729], [10.235, 5.918, 10.368], [2.376, 2.44, 9.774], [1.316, 2.157, 11.013], [3.636, 5.151, 10.838], [1.42, 9.784, 12.148], [8.029, 9.513, 7.208], [7.884, 9.48, 20.145], [9.739, 1.391, 23.414], [4.491, 9.224, 22.312], [0.993, 7.786, 23.837], [6.24, 1.389, 23.414], [9.77, 5.211, 19.659], [9.739, 6.64, 23.412], [3.44, 7.034, 19.52], [2.741, 8.108, 22.02], [7.989, 9.227, 22.316], [2.741, 6.637, 23.41], [4.444, 4.356, 20.171], [0.987, 5.345, 23.779], [0.99, 3.974, 22.311], [1.117, 8.045, 18.466], [7.985, 5.347, 23.786], [2.678, 0.307, 19.757], [1.066, 9.291, 20.175], [7.991, 2.54, 23.84], [2.865, 9.366, 18.266], [6.241, 2.86, 22.024], [9.958, 9.309, 18.142], [7.992, 7.789, 23.84], [4.49, 7.786, 23.838], [7.989, 3.977, 22.314], [0.941, 4.108, 20.257], [3.238, 9.524, 16.234], [8.922, 5.202, 16.414], [8.196, 0.624, 15.836], [2.74, 2.857, 22.019], [4.488, 2.536, 23.838], [1.347, 8.897, 13.886], [7.985, 0.098, 23.788], [9.728, 0.138, 21.829], [6.144, 7.21, 19.17], [0.775, 4.071, 12.823], [0.993, 2.536, 23.838], [2.736, 0.133, 21.828], [2.614, 5.132, 19.686], [3.732, 5.586, 15.192], [4.843, 4.997, 17.593], [4.544, 2.776, 17.815], [4.535, 9.479, 20.224], [2.131, 0.194, 14.814], [9.893, 9.03, 14.558], [0.991, 9.224, 22.312], [9.739, 8.112, 22.024], [6.236, 0.137, 21.828], [0.987, 0.095, 23.781], [4.49, 3.975, 22.311], [2.737, 5.383, 21.827], [8.053, 4.266, 20.246], [2.369, 5.886, 17.416], [6.24, 6.638, 23.413], [6.234, 5.386, 21.826], [6.426, 0.776, 19.663], [10.15, 4.224, 17.836], [7.63, 5.355, 17.856], [4.491, 0.095, 23.784], [8.961, 6.73, 15.014], [6.241, 8.111, 22.025], [8.291, 1.384, 19.472], [9.728, 5.387, 21.827], [6.352, 4.901, 19.389], [9.848, 0.227, 19.67], [9.74, 2.862, 22.024], [2.74, 1.388, 23.411], [8.401, 7.83, 13.298], [4.49, 5.344, 23.783], [1.309, 8.581, 16.293], [8.783, 7.013, 19.675], [0.934, 6.485, 19.644], [1.375, 4.105, 16.849], [4.322, 1.361, 19.311], [7.767, 8.136, 18.872], [4.286, 7.633, 16.951], [6.222, 2.877, 18.887], [1.097, 6.938, 13.449], [9.73, 8.296, 16.271], [0.108, 5.521, 13.712], [5.209, 8.74, 13.934], [5.136, 9.901, 15.533], [6.26, 10.049, 18.047], [3.35, 8.5, 14.392], [3.39, 1.158, 16.71], [9.723, 8.483, 12.048], [8.465, 1.953, 14.374], [7.106, 8.103, 11.819], [8.587, 3.68, 15.227], [8.931, 5.76, 12.58], [6.934, 9.9, 16.185], [4.567, 8.186, 18.92], [2.656, 3.501, 18.248], [1.007, 1.256, 19.346], [5.622, 2.56, 16.162], [10.144, 6.865, 17.322]]}, "structure_after_r2SCAN": {"cell_angstrom": [10.5, 10.5, 29.0], "elements": "Si O O O O O O Si O Si O O Si O Si Si O O O O O O O Si O Si Si Si O Si O O Si O Si O O O Si Si O O O O O O Si Si O O O O O O Si Si O O O O O Si Si O O O O Si O Si O Si O Hf Hf O Hf Hf Hf O O Hf Hf O O Hf Hf O Hf O O O O O O O Hf O Hf Hf O O O Hf O O O O O O Hf O O Hf O O O Hf O O O Hf O O O Hf O Hf O O O O O O O Hf Hf O Hf Hf O O O O Sn O Ti O O O Ti Ti Ti O O O O O Sn O O O Ti Ti O O O O", "tags": "000101010101000101100110101010011100000101101001111000110010110010111110122221212221221211212122211112212211221111111222222112211121212112212111111111111111111111111111", "positions_angstrom": [[4.192, 7.309, 6.282], [10.113, 2.678, 6.958], [5.676, 0.878, 5.16], [4.138, 5.154, 12.357], [7.445, 2.252, 6.665], [7.31, 0.073, 10.833], [2.158, 2.069, 6.436], [6.379, 9.254, 11.2], [2.629, 6.923, 6.054], [0.271, 2.738, 11.904], [1.363, 6.406, 8.382], [2.333, 5.933, 10.716], [7.486, 5.762, 8.616], [6.693, 7.176, 8.503], [5.198, 10.013, 5.979], [8.562, 0.261, 9.787], [8.448, 8.192, 6.415], [7.777, 5.2, 10.118], [0.857, 4.965, 15.328], [10.499, 6.681, 6.015], [5.989, 3.708, 5.292], [3.56, 3.516, 10.303], [1.041, 8.262, 10.058], [3.377, 1.341, 7.232], [10.045, 0.041, 10.42], [1.363, 6.176, 6.755], [3.124, 1.414, 15.158], [5.959, 2.256, 6.042], [5.401, 9.645, 12.464], [1.162, 3.162, 7.118], [6.44, 9.789, 7.0], [8.37, 8.225, 16.841], [1.134, 6.654, 9.917], [10.112, 1.635, 12.926], [8.837, 1.728, 7.262], [5.156, 6.067, 5.922], [8.263, 9.516, 8.818], [6.666, 4.734, 7.662], [5.213, 7.354, 9.12], [4.364, 5.806, 16.664], [4.788, 8.552, 5.376], [5.926, 3.983, 13.807], [4.775, 5.978, 9.898], [4.737, 2.256, 7.142], [6.931, 1.61, 13.638], [1.644, 3.34, 8.674], [6.424, 5.077, 6.068], [5.766, 2.469, 14.372], [4.255, 1.895, 14.097], [5.878, 6.662, 13.724], [9.546, 3.449, 11.065], [8.926, 6.031, 7.933], [8.643, 1.626, 8.87], [3.774, 10.405, 6.648], [5.005, 5.303, 13.708], [9.137, 5.026, 10.997], [4.245, 7.67, 7.879], [7.83, 5.786, 5.567], [5.362, 8.676, 10.061], [1.404, 4.589, 6.431], [7.441, 8.736, 14.422], [0.385, 9.32, 11.092], [8.938, 6.659, 6.422], [8.978, 0.225, 6.65], [1.993, 2.511, 15.397], [2.813, 1.052, 8.729], [10.282, 5.928, 10.352], [2.436, 2.425, 9.726], [1.426, 2.072, 10.957], [3.708, 5.096, 10.792], [1.569, 9.76, 12.105], [8.029, 9.513, 7.208], [8.413, 9.144, 20.018], [10.289, 1.057, 23.3], [5.042, 8.89, 22.199], [1.543, 7.451, 23.724], [6.79, 1.055, 23.301], [10.333, 4.878, 19.584], [10.289, 6.306, 23.299], [3.993, 6.743, 19.43], [3.291, 7.774, 21.907], [8.539, 8.893, 22.202], [3.291, 6.303, 23.296], [4.972, 4.018, 20.049], [1.537, 5.011, 23.666], [1.54, 3.64, 22.198], [1.606, 7.742, 18.359], [8.535, 5.013, 23.673], [3.194, -0.0, 19.657], [1.581, 8.97, 20.067], [8.542, 2.205, 23.726], [3.354, 9.072, 18.158], [6.791, 2.526, 21.911], [10.47, 9.057, 18.038], [8.542, 7.455, 23.727], [5.04, 7.452, 23.725], [8.539, 3.643, 22.2], [1.502, 3.791, 20.142], [3.632, 9.309, 16.137], [9.375, 5.025, 16.333], [8.536, 0.458, 15.77], [3.291, 2.523, 21.906], [5.038, 2.202, 23.725], [1.69, 8.763, 13.778], [8.536, -0.236, 23.675], [10.278, -0.196, 21.715], [6.672, 6.942, 19.08], [0.918, 3.988, 12.718], [1.543, 2.202, 23.724], [3.286, -0.201, 21.714], [3.161, 4.847, 19.564], [4.132, 5.318, 15.123], [5.278, 4.756, 17.519], [4.994, 2.525, 17.705], [5.073, 9.192, 20.102], [2.474, -0.018, 14.764], [10.282, 8.871, 14.514], [1.541, 8.89, 22.198], [10.289, 7.778, 21.911], [6.786, -0.197, 21.715], [1.537, -0.239, 23.668], [5.04, 3.641, 22.198], [3.287, 5.049, 21.713], [8.589, 3.948, 20.12], [2.829, 5.707, 17.326], [6.791, 6.304, 23.3], [6.784, 5.052, 21.713], [6.908, 0.502, 19.563], [10.626, 3.996, 17.7], [8.053, 5.136, 17.734], [5.041, -0.239, 23.67], [9.394, 6.531, 14.897], [6.792, 7.776, 21.911], [8.788, 1.074, 19.394], [10.278, 5.053, 21.714], [6.884, 4.58, 19.281], [10.354, -0.066, 19.578], [10.29, 2.528, 21.911], [3.291, 1.054, 23.298], [8.647, 7.644, 13.2], [5.04, 5.01, 23.669], [1.733, 8.332, 16.207], [9.329, 6.666, 19.619], [1.464, 6.176, 19.531], [1.845, 3.954, 16.696], [4.798, 1.102, 19.215], [8.331, 7.781, 18.776], [4.792, 7.379, 16.834], [6.728, 2.583, 18.722], [1.317, 6.845, 13.27], [10.205, 8.12, 16.199], [0.345, 5.436, 13.655], [5.556, 8.521, 13.858], [5.518, 9.655, 15.47], [6.683, 9.854, 17.932], [3.698, 8.291, 14.3], [3.797, 0.94, 16.603], [9.843, 8.487, 11.978], [8.748, 1.801, 14.326], [7.244, 8.032, 11.811], [8.991, 3.554, 15.089], [9.063, 5.636, 12.537], [7.331, 9.669, 16.122], [5.101, 7.893, 18.796], [3.118, 3.278, 18.074], [1.523, 0.944, 19.278], [5.958, 2.441, 15.974], [10.576, 6.638, 17.239]]}, "run_times": ["melt and quench of 2 cells with the learned potential PET-MAD, 64 runs (168 atoms): 2,200 to 5,316 s each on 4 vCPUs (AMD EPYC, Intel Xeon).", "r²SCAN relaxation, 128 runs (168 atoms): 105 to 1,274 s each on 16 vCPUs (AMD EPYC, Intel Xeon).", "HSE06 single point, 4 runs (168 atoms): 670 to 1,073 s each on 16 vCPUs (AMD EPYC, Intel Xeon)."]}